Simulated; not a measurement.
{"step": "CH3C(CH)OH* → CH3C(C)OH* + H*", "face": "Ir(211)", "about": "Part of a network of reactions for the thermal atomic layer deposition of Ir on itself. The slab was cut from the crystal at rev-vdW-DF2's lattice (a = 3.859 Å), and is 8.5 Å thick, with its lowest 50% of atoms held. It has (111) terraces three atoms wide, between (100) steps. In rev-vdW-DF2's tests of this slab with Cl, CO and an adatom, a finer k-mesh than the energies' moved an energy of adsorption by up to 0.008 eV (0.4%), a wider cell (where the site was the same) by 0.009 eV (0.5%), and more held layers by 0.02 eV (1.2%), where the percentages are of those energies' mean size.", "method": "Plane-wave PAW DFT in our DFT code. rev-vdW-DF2 made the structures and vibrations, from starts that learned potentials proposed, and r²SCAN+rVV10, optB88-vdW and RPBE are single points on those structures. optB88-vdW is close kin to rev-vdW-DF2, so their agreement shows little, and RPBE has no dispersion, so it binds large fragments too weakly. A star marks what is adsorbed. Each fragment is alone in its cell on a clean face, where a film that grows is crowded and rough. Energies are electronic, with no zero-point energy unless they say so. The slab is Ir72, with its lowest 36 atoms held, in a cell of 1.09 nm² by 25 Å, with a dipole correction. Its k-mesh is 2×2 shifted for structures and 3×3 shifted for energies, which are extrapolated from a Gaussian smearing of 0.2 eV. Each energy had a search for lower electronic states. rev-vdW-DF2's also tested for a magnet, and the other methods have spin only where it found one. Wavenumbers are with the slab held still, so by the reduced mass the stretch of a bond to one of its atoms is too low, by up to about half where that atom is much the lighter. Reactants and products are each at their lowest found, and apart, from runs that aren't among those timed here. Atoms count as bonded within 1.22 times the sum of their covalent radii plus 0.1 Å, and hollows of different stacking aren't told apart.", "search": "The learned potential PET-MAD began 18 scans and 40 guesses with the bonds half made, and refined the lowest, which it also tried at 24 other places. Another learned potential climbed from 32 copies of the lowest tops. DFT tried 3 of the lowest paths, and a lower one may exist. Moves between sites and conformers are taken to be faster than the step. One calculator jumped between all these structures, which is the likely cause of any warning on its trajectory's energy.", "known_errors": ["Against 15 barriers of small molecules on Ru, Rh, Ir and NiAl, derived from measurements (three are those of functionals that match molecular beams, one of them RPBE), the mean absolute error was 0.41 eV (46% of the mean size) in rev-vdW-DF2, 0.50 (55%) in r²SCAN+rVV10, 0.35 (39%) in optB88-vdW and 0.16 (18%) in RPBE. On average rev-vdW-DF2 put the 7 from the gas 0.56 eV (77%) too low, the 5 splittings on the surface 0.29 eV (31%) too low and the 3 recombinations 0.28 eV (22%) too high. In rev-vdW-DF2, 29 differences between them of over 0.2 eV (0.87 on average) were 58% off, and 86% had the right sign. So rev-vdW-DF2 missed our pass mark (0.2 eV and 25%, with differences under 50% off and 85% right in sign). RPBE met it. Trends between faces are barely tested. No measured case had a halogen, a precursor or a large ligand, or was on Mo or a silicide.", "A random 162 steps were searched again on PET-MAD alone, about three times as hard and from another seed. In rev-vdW-DF2 its top was over 0.1 eV lower (about 14% of a typical barrier) in 24, and that much higher in 11. Only 10 of the lower ones were converged saddles that lead to the products, and those were at most 0.5 eV lower.", "As a test of the program alone, VASP made r²SCAN+rVV10 single points on the same structures for 1099 steps of smaller fragments without spin. Its barriers differed from our DFT code's by a mean 0.004 eV (0.6% of their mean size), and by at most 0.03."], "outcome": "The top is a saddle that was converged on DFT's forces, with a negative curvature along its mode. DFT relaxations from its two sides gave the structures before and after it. Those could stop at 0.05 eV/Å, so either may be a shelf and no true minimum.", "top_above_the_reactants_eV": {"rev-vdW-DF2": 0.72, "r²SCAN+rVV10": 0.68, "optB88-vdW": 0.84, "RPBE": 0.8, "range": "0.16 eV, 21% of their mean size (0.16 eV without RPBE)"}, "reaction_energy_eV": {"rev-vdW-DF2": -0.28, "r²SCAN+rVV10": -0.36, "optB88-vdW": -0.2, "RPBE": -0.14, "range": "0.22 eV, 90% of their mean size (0.16 eV without RPBE)", "signs": "agree"}, "rates": {"about": "By transition-state theory, at kT/h over the highest in free energy of the top and the two sides, with no tunnelling, diffusion or count of equivalent paths. Where two fragments meet, a constant is per site, and is to be multiplied by both coverages. The adsorbate's atoms vibrate harmonically on a rigid slab, with imaginary modes and those under 50 cm⁻¹ raised to that, which understates the entropy of what is loosely bound.", "°C": [200, 300, 400], "forward": {"rev-vdW-DF2_zero_point_change_to_the_top_eV": -0.13, "rev-vdW-DF2_prefactor_over_the_top_at_300_°C_per_s": "3.3e+12", "log10_rate_constant_per_s": {"rev-vdW-DF2": [6.2, 7.3, 8.2], "r²SCAN+rVV10": [6.6, 7.7, 8.4], "optB88-vdW": [5.0, 6.3, 7.3], "RPBE": [5.3, 6.6, 7.6], "range": [1.6, 1.4, 1.1], "range_without_RPBE": [1.6, 1.4, 1.1]}}, "backward": {"rev-vdW-DF2_zero_point_change_to_the_top_eV": -0.01, "rev-vdW-DF2_prefactor_over_the_top_at_300_°C_per_s": "3.9e+12", "log10_rate_constant_per_s": {"rev-vdW-DF2": [1.9, 3.8, 5.2], "r²SCAN+rVV10": [1.5, 3.5, 4.9], "optB88-vdW": [1.7, 3.6, 5.0], "RPBE": [2.6, 4.4, 5.6], "range": [1.1, 0.9, 0.7], "range_without_RPBE": [0.4, 0.3, 0.3]}}}, "in_rev-vdW-DF2": {"apart": {"CH3C(CH)OH*": "C to 2 Ir; C to 1 Ir", "CH3C(C)OH*": "C to 3 Ir", "H*": "H to 2 Ir"}, "along_the_path": {"before": {"eV_against_the_top_on_the_structures_mesh": -0.75, "parting_C1–H2_Å": 1.1, "bonded": "C to 2 Ir; C to 1 Ir"}, "top": {"eV_against_the_top_on_the_structures_mesh": 0.0, "parting_C1–H2_Å": 1.46, "bonded": "C to 3 Ir; H to 1 Ir; C to 1 Ir"}, "after": {"eV_against_the_top_on_the_structures_mesh": -0.47, "parting_C1–H2_Å": 2.41, "bonded": "C to 3 Ir; H to 1 Ir; C to 1 Ir"}}, "at_the_top": {"bonds_to_the_slab_Å": {"C1–Ir(s)": [1.99, 2.09, 2.13], "H2–Ir(s)": [1.7], "C3–Ir(s)": [2.3]}, "own_bonds_Å": {"C1–C3": 1.43, "C3–C4": 1.5, "C4–H5": 1.1, "C4–H6": 1.1, "C4–H7": 1.1, "C3–O8": 1.36, "O8–H9": 0.98}, "bader_charge_e": -0.17, "bader_charges_e": {"C1": -0.38, "H2": 0.03, "C3": 0.52, "C4": 0.04, "H5": 0.03, "H6": 0.04, "H7": 0.03, "O8": -1.05, "H9": 0.56}, "work_function_eV": {"clean": 5.53, "with_it": 5.11}, "d_band_centre_of_the_bonded_atoms_when_clean_eV": -2.03, "largest_move_of_a_slab_atom_Å": 0.12, "wavenumbers_cm-1": "751i 76 101 141 211 213 279 393 456 511 577 580 641 866 986 1006 1157 1251 1352 1384 1412 1440 1829 2936 3006 3038 3481", "structure_Å": "C1 0.00 0.00 1.12; H2 -0.90 -1.14 1.07; C3 -0.45 0.83 2.19; C4 -1.76 0.69 2.90; H5 -1.61 0.07 3.80; H6 -2.13 1.67 3.22; H7 -2.51 0.21 2.26; O8 0.48 1.46 2.97; H9 1.35 1.41 2.50; Ir(s) -0.84 -0.92 -0.62; Ir(s) -0.54 1.72 0.07; Ir(s) 1.69 -0.11 0.06"}}, "run_times": ["a search for a fragment's poses with the learned potential PET-MAD (81 atoms): 389 s on 16 vCPUs (Intel Xeon).", "a search for a step's saddles with the learned potential PET-MAD (81 atoms): 781 s on 16 vCPUs (AMD EPYC).", "rev-vdW-DF2 search for a saddle and its ends in our DFT code, with the learned potential PET-MAD choosing the steps, 2 runs (81 atoms): 215 to 1,069 s each on 16 vCPUs (AMD EPYC, Intel Xeon).", "rev-vdW-DF2 relaxation of a slab in our DFT code (72 atoms): 37 s on 16 vCPUs (AMD EPYC).", "rev-vdW-DF2 single point on a slab in our DFT code, with a search for lower electronic states, 3 runs (72 to 81 atoms): 23 to 499 s each on 16 vCPUs (AMD EPYC, Intel Xeon).", "r²SCAN+rVV10 single point on a slab in our DFT code, with a search for lower electronic states, 2 runs (72 to 81 atoms): 120 to 280 s each on 16 vCPUs (AMD EPYC, Intel Xeon).", "optB88-vdW single point on a slab in our DFT code, with a search for lower electronic states, 2 runs (72 to 81 atoms): 48 to 57 s each on 16 vCPUs (AMD EPYC).", "RPBE single point on a slab in our DFT code, with a search for lower electronic states, 2 runs (72 to 81 atoms): 37 to 52 s each on 16 vCPUs (AMD EPYC).", "searches for saddles and their ends with a learned potential, and not DFT (81 atoms): 32 s on one shared H100.", "rev-vdW-DF2 force constants of an adsorbate by finite differences in our DFT code, 2 runs (81 atoms): 634 to 931 s each on 16 vCPUs (AMD EPYC, Intel Xeon)."]}